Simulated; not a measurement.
{"formula": "Ca2RhSi", "space_group": "R3m", "property": "optical response and colour of a metal", "method": {"name": "r²SCAN+rVV10", "program": "dft", "known_error": "In our tests on 21 metals, its reflectance near 633 nm missed the measured one by 4 percentage points in the median, but by 19 to 28 in copper, TiN and AuAl₂, and in an earlier test by 38 in VN."}, "notes": ["The spectrum is that of independent particles, without local fields or spin–orbit coupling. The free electrons' damping isn't calculated, but taken as 0.1 eV. The transitions between bands are smeared by 0.1 eV, and their lifetimes, which would smooth peaks and dips, are left out.", "A reflectance is a flat surface's at normal incidence, and the colour is that of its mirror reflection in daylight. They and ε are means over polarisations. The film is free-standing and has that mean ε, and the sunlight is AM1.5G. The sphere is far smaller than the wavelength, and a value for a range is a mean over photon energy. The dip is the lowest clear local minimum from 390 to 750 nm, and its place is only rough.", "Local fields would change ε most for light polarised perpendicular to its layers.", "The lowest plasmon is taken as the first energy at which ε₁ rises through zero with an ε₂ under 2, or under 5 if that zero is sharp. The strongest peak of energy loss can lie far higher. Over 8 eV ε₁ often grazes zero, so the plasmon can be many eV wide, and another zero could have counted. Its energy hasn't been tested against measurement."], "values": {"unscreened_plasma_energy_of_free_electrons_eV": 4.48, "least_unscreened_plasma_energy_over_polarisations_eV": 2.92, "polarisation_of_plasmon_and_onset": "across c", "lowest_plasmon_eV": 10.72, "interband_onset_eV": null, "reflectance_percent": {"450 nm": 47, "550 nm": 55, "633 nm": 66, "650 nm": 64}, "permittivity_at_633_nm": {"ε1": -6.9, "ε2": 5.9}, "dip_in_reflectance": {"wavelength_nm": 510, "reflectance_percent": 39}, "interband_ε2": {"0.5 eV": 62, "0.75 eV": 15, "1 eV": 7.2, "1.25 eV": 11, "1.5 eV": 11, "2 eV": 4.9, "3 eV": 5.4, "5 eV": 3.6}, "plasmonic_quality_−ε1/ε2_at_633_nm": 1.2, "colour_CIELAB": {"L*": 79, "a*": 13, "b*": 10, "C*": 16}, "sunlight_absorbed_by_an_opaque_piece_percent": 39, "daylight_through_a_10_nm_film_percent": 59, "width_of_hyperbolic_range_eV": 0.26, "absorption_of_a_small_sphere_in_water_um2_per_um3": {"400 to 700 nm": 35, "700 to 1350 nm": 9.4}, "mean_interband_ε2_from_800_to_2500_nm": 16}, "structure": {"cell": {"a": 4.08, "c": 22.852}, "sites": [["Ca", "3a", 0, 0, 0], ["Ca", "3a", 0, 0, 0.173], ["Rh", "3a", 0, 0, 0.4196], ["Si", "3a", 0, 0, 0.7533]], "relaxed_in": "r²SCAN+rVV10", "starting_structure": "a calculated one from the Alexandria database"}, "ground_state": {"method": "r²SCAN+rVV10", "program": "dft", "energy_above_hull_meV_per_atom": 75, "magnetic_order": "none"}, "notes_on_the_results": {"notes": ["The free electrons' plasma energy is 4.48 eV (5.1 across c and 2.9 along c). The plasmon is given for light polarised across c, where the crystal conducts best. That polarisation's ε₁ first rises through zero at 4.44 eV, but with an ε₂ of 2.7 that is too damped to count as a plasmon. With such a loss a zero counts only if its width is under a fifth of its energy, and this one's width is 1.98 eV. The lowest zero that is sharp, or has little loss, is the plasmon at 10.72 eV. By axis, the lowest plasmons are: none under 8 eV (a zero at 4.44 eV is too damped) across c and 3.42 eV (a zero at 1.35 eV is too damped) along c.", "Up to 8 eV, the mean ε₂ of the transitions between bands has local peaks of 10 at 1.4 eV, 7.3 at 2.6 eV and 3.8 at 5.3 eV. For light polarised across c, the ε₂ of the transitions between bands is already over 1 at 0.3 eV, the lowest energy that is looked at, so no onset is given. A clear window, in which it stays under 1 just above the plasmon, is looked for only where the plasmon lies under 5 eV.", "At 633 nm, by axis, ε is −13 + 5.1i across c and 5.3 + 7.4i along c. Depending on the polarisation, it reflects 83% across c and 31% along c, a contrast of 52 points.", "Between 0.5 and 5 eV, a small sphere of it in water absorbs with its most prominent peak at 3.44 eV, where its cross-section for each volume is 97 μm² per μm³ and ε is −2.8 + 2.8i for the polarisation that absorbs most. The sphere's plasmon needs ε₁ near −3.5 and a small ε₂.", "From 1.55 eV to 1.81 eV the crystal is hyperbolic: ε₁ is negative for one polarisation and positive for another, and in both larger in size than ε₂. The loss matters least at 1.69 eV, where ε is −15 + 12i across c and 5.3 + 4.1i along c. Its lower end is set by the negative ε₁, and just beyond it ε is −15 + 15i across c. Its upper end is set by the positive ε₁, and just beyond it ε is 5.9 + 6.0i along c."]}, "run_times": {"this_property": ["r²SCAN+rVV10 single point with independent-particle optics (4 atoms, 578 k-points, 289-point k-mesh for the optics, 67 bands, k·p interpolation between the k-points): 30 s on 4 vCPUs (Intel Xeon)."]}}